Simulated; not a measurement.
{"formula": "Hf3Zr2Al", "space_group": "Cmmm", "property": "orbital make-up of the electronic states", "method": {"name": "r²SCAN, with Löwdin's projections of the states", "program": "our DFT code", "known_error": "In our tests on 61 crystals, our DFT code and VASP agreed within 0.05 eV on a centre and 1 point on a share nine times in ten, but another choice of orbitals often changes a share by 10 to 60% of itself, and typically moves a centre by 0.1 eV, or by 0.3 for an early metal's d and 0.7 for a metal's p."}, "notes": ["Our DFT code projects the states on free atoms' orbitals, made orthogonal by Löwdin's method, and our own script averages over energy, so counts and shares are approximate.", "A shell's centre is the mean energy of the middle 80% of its filled states, over all its element's atoms, and its marks are the means around their 10% and 90% points. Its count includes its share of the bonds, so a formally empty shell has one too.", "Energies are from the Fermi level, and states are counted down to −17 eV. A shell may have gaps between its marks, so its centre is a mean and needn't be a level. Weight in a distant band can pull a mark far out, and the centre too.", "Densities of states are of both spins, and are converged to about 5%, except beside narrow peaks and in dips. Those at the Fermi level are averaged over about 0.1 eV, so beside a steep edge they take in its tail.", "The rest of the states lies in shells that aren't named, such as most elements' outer s, or in no orbital, as between the atoms. Most metals' empty p shells aren't projected on, so their neighbours' counts and shares take in part of that weight.", "These states are calculated without spin–orbit coupling, which would split Hf 5d."], "structure": {"cell": {"a": 4.388, "b": 13.401, "c": 4.358}, "sites": [["Hf", "2a", 0, 0, 0], ["Hf", "4i", 0, 0.3374, 0], ["Zr", "4j", 0, 0.1624, 0.5], ["Al", "2c", 0.5, 0, 0.5]], "relaxed_in": "r²SCAN", "starting_structure": "a calculated one from the Alexandria database"}, "values": {"filled_shells": {"Hf 5d": {"electrons_per_atom": 3.0, "centre_eV": -1.56, "lower_mark_eV": -3.6, "upper_mark_eV": -0.3}, "Zr 4d": {"electrons_per_atom": 3.1, "centre_eV": -1.54, "lower_mark_eV": -3.4, "upper_mark_eV": -0.3}, "Al 3p": {"electrons_per_atom": 2.5, "centre_eV": -2.41, "lower_mark_eV": -4.6, "upper_mark_eV": -0.7}}, "states_at_the_fermi_level_per_eV_per_atom": 0.94, "mean_states_per_eV_per_atom_in_ranges_from_the_fermi_level": {"−1.5 to 0 eV": 1.0, "−0.3 to 0 eV": 0.85, "0 to 0.3 eV": 1.06, "0 to 1.5 eV": 0.98}, "shares_at_the_fermi_level_percent": {"Hf 5d": 50, "Zr 4d": 37, "Al 3p": 4, "the rest": 9}, "states_at_the_fermi_level_per_eV_per_atom_of_its_element": {"Hf 5d": 0.94, "Zr 4d": 1.04, "Al 3p": 0.23}}, "ground_state": {"method": "r²SCAN", "program": "our DFT code", "energy_above_hull_meV_per_atom": 69, "magnetic_order": "none"}, "notes_on_the_results": {"notes": ["Within 1.5 eV of the Fermi level the density of states, per eV and atom and averaged over about 0.1 eV, is highest (1.27) at the lower end of that range. Within 1.5 eV of the Fermi level it is lowest (0.49) at +1.45 eV."]}, "run_times": {"this_property": ["Our DFT code, r²SCAN single point with density of states (6 atoms, 648 k-points, 3,840-point k-mesh for the density of states): 16 s on 16 vCPUs (AMD EPYC)."]}}